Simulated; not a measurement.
{"formula": "La2Cu3Ga4Al", "space_group": "P-4m2", "property": "relaxed structure and formation energy", "method": {"name": "r²SCAN", "program": "dft", "known_error": "On alloys and other crystals with few anions or none in our tests, it missed measured formation enthalpies by 0.05 eV per atom and volumes by 1.5% on average. Its competing phases and elements may have used any of our builds. Put on one zero, their energies agreed within 0.13 meV per atom in nine of ten, but about one magnetic run in fifty ended in another state."}, "notes": ["A learned potential took the relaxation's first steps, and DFT finished it. No distortion of lower symmetry was looked for, except any that an order of spins or orbitals brings, so the crystal may be unstable against one.", "The hull is built from a list of measured and predicted phases of these elements, in the same method. Most of those were relaxed by a learned potential and then loosely by DFT, which in a few left the potential's cell as it was.", "In our tests the cohesive energies of 22 transition metals missed by 0.4 eV per atom on average, and a compound carries its elements' errors in proportion.", "The states at the Fermi level are averaged over about 0.1 eV.", "A label such as Cu1 counts that element's sites, in the structure's order.", "The formation energy is relative to double hcp La, fcc Cu, α-Ga and fcc Al.", "Our list of phases has no other structure of this formula, so none was compared."], "values": {"formation_energy_eV_per_atom": -0.54, "energy_above_hull_meV_per_atom": 34, "cohesive_energy_eV_per_atom": 3.99, "band_gap_eV": 0.0, "states_at_fermi_level_per_eV_per_atom": 0.39, "unenhanced_sommerfeld_coefficient_mJ_per_K2_per_mol_of_atoms": 0.93, "density_g_per_cm3": 6.87, "volume_Å3_per_atom": 18.72, "magnetic_order": "none", "dimensions_of_bonding": 3, "is_polar": false, "nearest_neighbours_Å": {"Cu–Ga": 2.45, "Ga–Al": 2.57, "La–Ga": 3.23}, "neighbours": {"La": "8 Ga (4 at 3.23 and 4 at 3.32 Å), 6 Cu (4 at 3.24 and 2 at 3.41 Å) and 2 Al at 3.41 Å", "Cu1": "4 Ga at 2.57 Å, 4 Al at 2.99 Å and 4 La at 3.41 Å [distorted cuboctahedron]", "Cu2": "5 Ga (1 at 2.45 and 4 at 2.49 Å) and 4 La at 3.24 Å", "Ga1 and Ga2": "4 Cu at 2.49 Å, 4 Ga at 2.99 Å and 4 La at 3.32 Å [distorted cuboctahedron]", "Ga3": "3 Cu (1 at 2.45 and 2 at 2.57 Å), 2 Al at 2.57 Å and 4 La at 3.23 Å", "Al": "4 Ga at 2.57 Å, 4 Cu at 2.99 Å and 4 La at 3.41 Å [distorted cuboctahedron]"}, "shortest_distances_of_other_pairs_Å": {"Cu–Cu": 3.99}, "lowest_mixture_of_other_formulas": [{"formula": "LaGa2", "space_group": "P6/mmm", "share_of_atoms": 0.386, "formation_energy_eV_per_atom": -0.819, "structure_is_from": "the Materials Project"}, {"formula": "LaCu9Al4", "space_group": "I4/mcm", "share_of_atoms": 0.35, "formation_energy_eV_per_atom": -0.324, "structure_is_by_analogy": true}, {"formula": "LaCuGa3", "space_group": "I4mm", "share_of_atoms": 0.214, "formation_energy_eV_per_atom": -0.608}, {"formula": "LaCu9Ga4", "space_group": "I4/mcm", "share_of_atoms": 0.05, "formation_energy_eV_per_atom": -0.272, "structure_is_by_analogy": true}], "energy_above_that_mixture_meV_per_atom": 34}, "structure": {"cell": {"a": 4.23, "c": 10.462}, "sites": [["La", "2g", 0, 0.5, 0.2552], ["Cu", "1a", 0, 0, 0], ["Cu", "2g", 0, 0.5, 0.6259], ["Ga", "1c", 0.5, 0.5, 0.5], ["Ga", "1d", 0, 0, 0.5], ["Ga", "2g", 0, 0.5, 0.8602], ["Al", "1b", 0.5, 0.5, 0]], "relaxed_in": "r²SCAN", "before_relaxation": {"source": "a calculated one from the Alexandria database", "space_group": "P-4m2", "cell": {"a": 4.26, "c": 10.524}, "sites": [["La", "2g", 0, 0.5, 0.2547], ["Cu", "1a", 0, 0, 0], ["Cu", "2g", 0, 0.5, 0.6268], ["Ga", "1c", 0.5, 0.5, 0.5], ["Ga", "1d", 0, 0, 0.5], ["Ga", "2g", 0, 0.5, 0.8606], ["Al", "1b", 0.5, 0.5, 0]]}}, "notes_on_the_results": {"notes": ["No lower state came from starting with parallel or opposed spins."]}, "run_times": {"relaxation_and_ground_state": ["The learned potential PET-MAD, first guess at the structure, which DFT may not use (10 atoms): 11 s on 4 vCPUs (AMD EPYC).", "r²SCAN single point, 8 runs (10 atoms): from 10 s (216 k-points, light settings) to 30 s (196 k-points, spin-polarised, light settings) on 4 vCPUs (AMD EPYC), summing to 2.3 min.", "r²SCAN single point, 4 runs (20 atoms, spin-polarised, light settings): from 15 s (98 k-points) to 24 s (108 k-points) on 16 vCPUs (AMD EPYC), summing to 76 s.", "r²SCAN relaxation (10 atoms, 196 k-points, 5 steps): 23 s on 4 vCPUs (AMD EPYC).", "r²SCAN single point with band energies (10 atoms, 256 k-points, bands at 126 k-points): 12 s on 16 vCPUs (AMD EPYC).", "Together these used 35 vCPU-minutes."]}}